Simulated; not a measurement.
{"formula": "CaFe2Si4O12", "space_group": "C2", "property": "lattice thermal conductivity", "of": {"temperature_K": 300}, "method": {"name": "the phonons' Boltzmann equation with three-phonon, four-phonon and isotope scattering but none by spins, and wave-like tunnelling between branches, on forces from r²SCAN+U", "program": "The DFT code, phono3py 4.13 and FourPhonon 1.3, with our own scripts for the force constants", "known_error": "In our test of r²SCAN near 300 K on 44 crystals that are bonded in three dimensions, it lay typically 13% above single crystals' measured values and 50% above polycrystals', and one in ten was off by a factor of 2. None of those was a metal or a magnet, or held hydrogen."}, "notes": ["The crystal is taken as perfectly ordered, and any mixing of its elements on one kind of site, as in a solid solution, would usually lower the conductivity, and greatly if their masses differ widely.", "The conductivity is a mean over directions, for the perfect lattice as it is at 0 K, whether or not that survives to this temperature.", "The force constants were fitted to the forces in 70 randomly displaced supercells, with Born charges found by perturbation theory with PBEsol+U, on the crystal as relaxed in that, with a U of 3.5 eV on Fe.", "The forces are those of the antiferromagnetic state that was calculated, at 0 K. Heat that the spins carry is left out, and so is their scattering of phonons. That scattering would lower the lattice's part, above all where the spins are disordered. In our test at 300 K, MnF₂, MnO and MnTe, and NiO and Fe₂O₃ with a U, came out at 0.7 to 1.4 times their measured conductivities, but Cr₂O₃ at 3.4 times.", "The strongest bonds set the cubic forces' share, which says little of a loosely held atom.", "The carriers' medians are weighted by the heat that each mode carries, and that of the free path needn't be the product of the other two. These medians follow whichever modes still carry the heat, so more scattering can raise them.", "Branches are counted from the lowest at each wavevector.", "The phonons' mesh has 350 wavevectors, and a listed mode's share of the heat is that of all its equivalent wavevectors together. The modes nearest Γ also stand for the longer waves that the mesh misses, so their shares, and those of the lowest frequencies, depend on the mesh.", "Tunnelling between branches is in the conductivity, and is left out of the shares of the heat and of the medians.", "An element's sites are numbered in the order in which the structure lists them.", "The heat capacity and the diffusivity too are the vibrations' alone.", "Wavevectors q are in the reciprocal axes of the conventional cell.", "The remaining notes are on the crystal's structure and ground state.", "In our tests on oxides, the gap in r²SCAN with a U missed measured ones by 0.5 eV on average, and was about as often too wide as too narrow.", "r²SCAN+U can choose the wrong magnetic order, or give one to a crystal that really has none."], "structure": {"cell": {"a": 9.658, "b": 8.837, "c": 5.289, "beta": 107.18}, "sites": [["Ca", "2a", 0, -0.001, 0], ["Fe", "2a", 0, 0.5827, 0], ["Fe", "2b", 0, 0.7873, 0.5], ["Si", "4c", 0.2086, 0.2862, 0.0128], ["Si", "4c", 0.2093, 0.1079, 0.5212], ["O", "4c", 0.1142, 0.7794, 0.8913], ["O", "4c", 0.1155, 0.6247, 0.3808], ["O", "4c", 0.1357, 0.9442, 0.4399], ["O", "4c", 0.1453, 0.1783, 0.7508], ["O", "4c", 0.149, 0.4541, 0.9584], ["O", "4c", 0.1499, 0.2014, 0.2384]], "relaxed_in": "r²SCAN+U (U = 2.5 eV on Fe)", "starting_structure": "a calculated one from the Materials Project"}, "values": {"conductivity_W_per_m_K": 5.5, "conductivity_by_axis_W_per_m_K": {"a": 5.0, "b": 4.7, "c": 6.7}, "isotopically_pure_conductivity_W_per_m_K": 5.5, "conductivity_in_100_nm_grains_W_per_m_K": 3.8, "conductivity_by_axis_within_one_100_nm_grain_W_per_m_K": {"a": 3.4, "b": 3.2, "c": 5.0}, "frequency_below_which_heat_is_carried_in_100_nm_grains_cm-1": {"50%": 94, "90%": 285}, "percent_of_heat_by_the_lowest_three_branches_in_100_nm_grains": 65, "lattice_thermal_diffusivity_mm2_per_s": 2.3, "isochoric_heat_capacity_MJ_per_m3_K": 2.39, "heat_carriers": {"median_free_path_nm": 34, "median_speed_km_per_s": 3.9, "median_lifetime_ps": 7.6, "percent_of_heat_capacity_that_carries_half_the_heat": 0.59}, "frequency_below_which_heat_is_carried_cm-1": {"50%": 78, "90%": 240}, "percent_of_heat_by_frequency_cm-1": {"0 to 50": 20, "50 to 100": 47, "100 to 150": 14, "150 to 200": 6, "200 to 250": 4, "250 to 300": 3, "300 to 350": 1, "over 350": 5}, "percent_of_heat_by_branch": {"1": 22, "2": 28, "3": 25, "4": 4, "5": 2, "6": 2, "7 to 57": 17}, "modes_that_carry_the_most_heat": [{"branch": 3, "at": "q = (1/5, 0, 0)", "equivalent_wavevectors": 2, "frequency_cm-1": 56, "speed_km_per_s": 7.5, "lifetime_ps": 28, "percent_of_heat": 5.5}, {"branch": 3, "at": "q = (0, 1/5, 0)", "equivalent_wavevectors": 2, "frequency_cm-1": 55, "speed_km_per_s": 7.1, "lifetime_ps": 25, "percent_of_heat": 4.8}, {"branch": 3, "at": "q = (0, 0, 1/7)", "equivalent_wavevectors": 2, "frequency_cm-1": 78, "speed_km_per_s": 7.4, "lifetime_ps": 14, "percent_of_heat": 3.5}, {"branch": 1, "at": "q = (1/5, 1/5, 0)", "equivalent_wavevectors": 4, "frequency_cm-1": 42, "speed_km_per_s": 3.7, "lifetime_ps": 29, "percent_of_heat": 2.6}, {"branch": 1, "at": "q = (0, 0, 1/7)", "equivalent_wavevectors": 2, "frequency_cm-1": 37, "speed_km_per_s": 4.0, "lifetime_ps": 35, "percent_of_heat": 2.5}, {"branch": 2, "at": "q = (0, 1/5, 1/7)", "equivalent_wavevectors": 4, "frequency_cm-1": 52, "speed_km_per_s": 4.2, "lifetime_ps": 18, "percent_of_heat": 2.3}, {"branch": 2, "at": "q = (1/5, 1/5, 0)", "equivalent_wavevectors": 4, "frequency_cm-1": 44, "speed_km_per_s": 4.2, "lifetime_ps": 18, "percent_of_heat": 2.1}, {"branch": 3, "at": "q = (1/5, 1/5, 0)", "equivalent_wavevectors": 4, "frequency_cm-1": 78, "speed_km_per_s": 6.6, "lifetime_ps": 7.4, "percent_of_heat": 2.0}], "heat_capacity_weighted_anharmonic_linewidth_percent_of_frequency": 1.5, "cubic_forces_at_classical_thermal_displacements_percent_of_harmonic": 13, "four_phonon_percent_of_heat_carrying_phonons_scattering": 8, "tunnelling_percent_of_conductivity": 8}, "ground_state": {"method": "r²SCAN+U", "program": "dft", "energy_above_hull_meV_per_atom": 21, "magnetic_order": "antiferromagnetic"}, "notes_on_the_results": {"notes": ["The conductivity would be 8% higher without four-phonon scattering, and unchanged in the relaxation-time approximation.", "Our own correction for the longest sound waves, which phono3py's mesh samples poorly, gives 17% of the conductivity.", "The grains' walls are taken to scatter every phonon. The conductivity in grains includes 0.45 W/(m K) of tunnelling, which was calculated again with the walls' scattering added to the modes' widths. The values by axis within one grain include tunnelling.", "Tunnelling isn't calculated again for the mean values without four-phonon scattering and with one isotope of each element, but is held at 0.45 W/(m K).", "By the fitted force constants, the lowest optical mode at Γ is 111 cm⁻¹, with 64% of its kinetic energy on Ca, 16% on O and 11% on Si; and the lowest mode of the waves that double the cell, at q = (1/2, 1/2, 0), is 79 cm⁻¹, with 30% of its kinetic energy on O, 26% on Ca, 24% on Fe (13% on Fe2 and 11% on Fe1) and 19% on Si (11% on Si1). A mode can be low because its atoms are heavy, so these shares needn't show which atom is held most loosely.", "A separate calculation of its harmonic spectrum, by frozen waves, found no imaginary mode at its own wavevectors."]}, "run_times": {"this_property": ["Drawing of randomly displaced supercells: 6 s on 4 vCPUs (AMD EPYC).", "r²SCAN+U single point, 74 runs (spin-polarised): from 14 s (114 atoms, 2 k-points) to 2.4 min (190 atoms, 2×2×2 k-mesh) on 16 vCPUs (AMD EPYC), summing to 52 min.", "PBEsol+U single point (38 atoms, 24 k-points, spin-polarised): 33 s on 4 vCPUs (AMD EPYC).", "PBEsol+U single point (38 atoms, 90 k-points, spin-polarised): 33 s on 16 vCPUs (AMD EPYC).", "PBEsol+U relaxation (38 atoms, 24 k-points, spin-polarised, 6 steps): 26 s on 16 vCPUs (AMD EPYC).", "PBEsol+U single point with band energies, 3 runs (38 atoms, 90 k-points, spin-polarised): from 39 s (bands at 10 k-points) to 70 s (bands at 67 k-points) on 16 vCPUs (AMD EPYC), summing to 2.5 min.", "PBEsol+U DFPT permittivity and Born charges with their ground state (38 atoms, 45 k-points, further k-points of its own for the field's response, spin-polarised): 87 s on 16 vCPUs (AMD EPYC).", "phono3py and FourPhonon, phonon Boltzmann transport with three-phonon scattering and randomly sampled four-phonon processes, after a fit of force constants to given forces (19 atoms, 350 three-phonon q-points): 12 min on 16 vCPUs (AMD EPYC).", "Together these used 19 vCPU-hours."]}}